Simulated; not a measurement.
{"formula": "AgVO2(IO3)2", "space_group": "Pccn", "property": "a calculation that gave no result", "of": "relaxed structure and ground state", "method": {"name": "BEEF-vdW", "program": "VASP 6.6.1", "in_general": "The crystal is relaxed with density functional theory in VASP, a plane-wave PAW code, using BEEF-vdW, a nonlocal van der Waals functional that was trained on molecules, solids and surfaces, with spin. DFT starts from a learned potential's guess (PET-MAD or PET-OMat) where that lies near the starting structure, and from the starting structure too where the guess goes far. A few collinear magnetic orders are tried wherever a moment survives, and the relaxation keeps the starting symmetry unless such an order lowers it. All this is at 0 K, for perfectly ordered crystals, without zero-point energy, spin–orbit coupling or a Hubbard U. VASP gives the energies, forces and stresses, and our own optimiser moves the atoms and the cell, with the stress corrected for the finite cutoff."}, "notes": ["Its times may leave out other runs that it had begun."], "structure": {"relaxed_in": null, "starting_structure": "a measured one from the Crystallography Open Database", "before_relaxation": {"space_group": "Pccn", "cell": {"a": 10.709, "b": 17.599, "c": 14.286}, "sites": [["Ag", "8e", 0.2408, 0.135, 0.2419], ["Ag", "8e", 0.2472, 0.1305, 0.0127], ["V", "8e", 0.2363, 0.605, 0.2347], ["V", "8e", 0.2375, 0.6113, 0.9906], ["I", "8e", 0.0036, 0.5125, 0.3763], ["I", "8e", 0.014, 0.217, 0.6242], ["I", "8e", 0.0176, 0.7065, 0.6231], ["I", "8e", 0.0403, 0.0181, 0.3755], ["O", "8e", 0.0689, 0.1196, 0.6229], ["O", "8e", 0.0716, 0.1034, 0.1226], ["O", "8e", 0.1015, 0.1341, 0.8796], ["O", "8e", 0.1036, 0.1126, 0.3793], ["O", "8e", 0.107, 0.2466, 0.7253], ["O", "8e", 0.1085, 0.6657, 0.7213], ["O", "8e", 0.1101, 0.2498, 0.0274], ["O", "8e", 0.112, 0.5272, 0.2759], ["O", "8e", 0.1161, 0.5231, 0.4722], ["O", "8e", 0.1189, 0.6729, 0.5283], ["O", "8e", 0.1263, 0.6679, 0.024], ["O", "8e", 0.1288, 0.5194, 0.9771], ["O", "8e", 0.1345, 0.5142, 0.778], ["O", "8e", 0.1404, 0.674, 0.2209], ["O", "8e", 0.242, 0.6294, 0.8755], ["O", "8e", 0.2495, 0.5663, 0.1263]]}}, "notes_on_the_results": {"notes": ["It was stopped before it finished."]}, "run_times": {"this_calculation": ["The learned potential PET-OMat, first guess at the structure, which DFT may not use (192 atoms): 44 s on 4 vCPUs (AMD EPYC).", "VASP, BEEF-vdW single point, 2 runs (192 atoms, 2 k-points, spin-polarised, light settings): 2.9 h each on 32 vCPUs.", "The learned potential PET-OMat, finite-difference Hessian to precondition DFT's relaxation, 2 runs (192 atoms): 94 to 96 s each on 4 vCPUs (AMD EPYC).", "VASP, BEEF-vdW relaxation, unfinished, 2 runs (192 atoms, 2 k-points): 5.0 h each on 32 vCPUs.", "Together these used 505 vCPU-hours."]}}